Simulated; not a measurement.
{"series": "on hydroxylated monoclinic ZrO₂(-111), with 4.5 bridging OH per nm²: HfL₄ binds at O–H and loses L as HL", "what_changes": "the ligand L", "about": "These values are gathered from the members' own records, and the series may have further members that aren't given here. A pair of members is compared in the methods that have both. The methods disagree on it if two put it in opposite orders, each by more than any stated margin, and it's otherwise too close to tell if one is within that margin. Signs are counted likewise. A percentage is null where the mean size is within the margin. Agreement between methods doesn't show that they're right.", "quantities": [{"quantity": "the barrier from the lowest earlier minimum on the surface to the saddle, in eV", "methods_and_checks": ["Plane-wave PAW DFT on slabs in the DFT code, with no zero-point terms. A learned potential proposed the structures, r²SCAN+rVV10 converged them, and any other method is a single point on those. This sort of step missed our check against measurements. Against 4 measured apparent activation energies, of silanes with silica's OH and of water with Al–CH₃, with zero-point terms added, r²SCAN+rVV10 was off by 0.27 eV on average (31% of their mean size), and too low in 2. On the same structures the error was 0.26 eV (30%) in HSE06-D3(BJ), 0.28 eV (33%) in rev-vdW-DF2, 0.48 eV (56%) in RPBE. Of 5 differences over 0.3 eV between those cases, r²SCAN+rVV10 had the right sign in 3, and was off by 0.45 eV (55%) on average. One reference was measured in supercritical CO₂, and one is our slope through two measured rates. No barrier of a metal precursor, or on a nitride, was checked. As a rough test of energies, one molecule's ligand exchanges in r²SCAN+rVV10 released this share of a whole cycle's measured heat, which includes the film's condensation: 72% for Al₂O₃. RPBE has no dispersion term, so can put a state that dispersion binds, as it does a large adsorbed molecule, far too high. The methods' agreement is therefore also counted without it."], "members": [{"member": "Cl", "r²SCAN+rVV10": 1.18, "HSE06-D3(BJ)": 1.23, "rev-vdW-DF2": 1.09, "RPBE": 1.24, "ωB97M-V": 1.3}, {"member": "NEtMe", "HSE06-D3(BJ)": 0.09, "rev-vdW-DF2": 0.25, "RPBE": 0.95, "ωB97M-V": 0.12}, {"member": "NMe₂", "r²SCAN+rVV10": 0.35, "HSE06-D3(BJ)": 0.23, "rev-vdW-DF2": 0.27, "RPBE": 0.27, "ωB97M-V": 0.41}]}, {"quantity": "the largest rise on the whole way from the reactants to the products, any desorption included, in eV", "methods_and_checks": ["Plane-wave PAW DFT on slabs in the DFT code, with no zero-point terms. A learned potential proposed the structures, r²SCAN+rVV10 converged them, and any other method is a single point on those. This sort of step missed our check against measurements. Against 4 measured apparent activation energies, of silanes with silica's OH and of water with Al–CH₃, with zero-point terms added, r²SCAN+rVV10 was off by 0.27 eV on average (31% of their mean size), and too low in 2. On the same structures the error was 0.26 eV (30%) in HSE06-D3(BJ), 0.28 eV (33%) in rev-vdW-DF2, 0.48 eV (56%) in RPBE. Of 5 differences over 0.3 eV between those cases, r²SCAN+rVV10 had the right sign in 3, and was off by 0.45 eV (55%) on average. One reference was measured in supercritical CO₂, and one is our slope through two measured rates. No barrier of a metal precursor, or on a nitride, was checked. As a rough test of energies, one molecule's ligand exchanges in r²SCAN+rVV10 released this share of a whole cycle's measured heat, which includes the film's condensation: 72% for Al₂O₃. RPBE has no dispersion term, so can put a state that dispersion binds, as it does a large adsorbed molecule, far too high. The methods' agreement is therefore also counted without it."], "members": [{"member": "Cl", "r²SCAN+rVV10": 1.5, "HSE06-D3(BJ)": 1.59, "rev-vdW-DF2": 1.32, "RPBE": 1.24, "ωB97M-V": 1.53}, {"member": "NEtMe", "r²SCAN+rVV10": 1.42, "HSE06-D3(BJ)": 1.45, "rev-vdW-DF2": 1.23, "RPBE": 2.0, "ωB97M-V": 1.57}, {"member": "NMe₂", "r²SCAN+rVV10": 0.61, "HSE06-D3(BJ)": 0.55, "rev-vdW-DF2": 0.47, "RPBE": 1.09, "ωB97M-V": 0.68}], "agreement": {"margin": 0.03, "all methods but RPBE": {"on_each_member's_sign": {"agree": 3, "disagree": 0}, "on_each_pair's_order": {"agree": 2, "disagree": 1}}, "all methods": {"on_each_member's_sign": {"agree": 3, "disagree": 0}, "on_each_pair's_order": {"agree": 2, "disagree": 1}}, "HSE06-D3(BJ) against r²SCAN+rVV10": {"on_each_member's_sign": {"agree": 3, "disagree": 0}, "on_each_pair's_order": {"agree": 3, "disagree": 0}, "mean_difference": 0.02, "mean_absolute_difference_as_percent_of_the_mean_size": 5.1, "mean_absolute_difference_in_changes_between_members_as_percent_of_their_mean_size": 16.9}, "rev-vdW-DF2 against r²SCAN+rVV10": {"on_each_member's_sign": {"agree": 3, "disagree": 0}, "on_each_pair's_order": {"agree": 3, "disagree": 0}, "mean_difference": -0.17, "mean_absolute_difference_as_percent_of_the_mean_size": 14.4, "mean_absolute_difference_in_changes_between_members_as_percent_of_their_mean_size": 5.6}, "ωB97M-V against r²SCAN+rVV10": {"on_each_member's_sign": {"agree": 3, "disagree": 0}, "on_each_pair's_order": {"agree": 2, "disagree": 1}, "mean_difference": 0.0833, "mean_absolute_difference_as_percent_of_the_mean_size": 7.1, "mean_absolute_difference_in_changes_between_members_as_percent_of_their_mean_size": 13.5}, "RPBE against r²SCAN+rVV10": {"on_each_member's_sign": {"agree": 3, "disagree": 0}, "on_each_pair's_order": {"agree": 2, "disagree": 1}, "mean_difference": 0.267, "mean_absolute_difference_as_percent_of_the_mean_size": 37.4, "mean_absolute_difference_in_changes_between_members_as_percent_of_their_mean_size": 94.4}}}, {"quantity": "the saddle's energy from the gas, in eV", "methods_and_checks": ["Plane-wave PAW DFT on slabs in the DFT code, with no zero-point terms. A learned potential proposed the structures, r²SCAN+rVV10 converged them, and any other method is a single point on those. This sort of step missed our check against measurements. Against 4 measured apparent activation energies, of silanes with silica's OH and of water with Al–CH₃, with zero-point terms added, r²SCAN+rVV10 was off by 0.27 eV on average (31% of their mean size), and too low in 2. On the same structures the error was 0.26 eV (30%) in HSE06-D3(BJ), 0.28 eV (33%) in rev-vdW-DF2, 0.48 eV (56%) in RPBE. Of 5 differences over 0.3 eV between those cases, r²SCAN+rVV10 had the right sign in 3, and was off by 0.45 eV (55%) on average. One reference was measured in supercritical CO₂, and one is our slope through two measured rates. No barrier of a metal precursor, or on a nitride, was checked. As a rough test of energies, one molecule's ligand exchanges in r²SCAN+rVV10 released this share of a whole cycle's measured heat, which includes the film's condensation: 72% for Al₂O₃. RPBE has no dispersion term, so can put a state that dispersion binds, as it does a large adsorbed molecule, far too high. The methods' agreement is therefore also counted without it."], "members": [{"member": "Cl", "r²SCAN+rVV10": -2.29, "HSE06-D3(BJ)": -2.65, "rev-vdW-DF2": -1.84, "RPBE": -0.07, "ωB97M-V": -2.4}, {"member": "NEtMe", "r²SCAN+rVV10": -2.05, "HSE06-D3(BJ)": -2.37, "rev-vdW-DF2": -1.47, "RPBE": 2.0, "ωB97M-V": -2.29}, {"member": "NMe₂", "r²SCAN+rVV10": -2.64, "HSE06-D3(BJ)": -2.95, "rev-vdW-DF2": -2.08, "RPBE": 1.09, "ωB97M-V": -2.85}], "agreement": {"margin": 0.03, "all methods but RPBE": {"on_each_member's_sign": {"agree": 3, "disagree": 0}, "on_each_pair's_order": {"agree": 3, "disagree": 0}}, "all methods": {"on_each_member's_sign": {"agree": 1, "disagree": 2}, "on_each_pair's_order": {"agree": 2, "disagree": 1}}, "HSE06-D3(BJ) against r²SCAN+rVV10": {"on_each_member's_sign": {"agree": 3, "disagree": 0}, "on_each_pair's_order": {"agree": 3, "disagree": 0}, "mean_difference": -0.33, "mean_absolute_difference_as_percent_of_the_mean_size": 14.2, "mean_absolute_difference_in_changes_between_members_as_percent_of_their_mean_size": 8.5}, "rev-vdW-DF2 against r²SCAN+rVV10": {"on_each_member's_sign": {"agree": 3, "disagree": 0}, "on_each_pair's_order": {"agree": 3, "disagree": 0}, "mean_difference": 0.53, "mean_absolute_difference_as_percent_of_the_mean_size": 22.8, "mean_absolute_difference_in_changes_between_members_as_percent_of_their_mean_size": 22.0}, "ωB97M-V against r²SCAN+rVV10": {"on_each_member's_sign": {"agree": 3, "disagree": 0}, "on_each_pair's_order": {"agree": 3, "disagree": 0}, "mean_difference": -0.187, "mean_absolute_difference_as_percent_of_the_mean_size": 8.0, "mean_absolute_difference_in_changes_between_members_as_percent_of_their_mean_size": 22.0}, "RPBE against r²SCAN+rVV10": {"on_each_member's_sign": {"agree": 1, "disagree": 2}, "on_each_pair's_order": {"agree": 2, "disagree": 1}, "mean_difference": 3.33, "mean_absolute_difference_as_percent_of_the_mean_size": 143.3, "mean_absolute_difference_in_changes_between_members_as_percent_of_their_mean_size": 310.2}}}, {"quantity": "the adsorption energy, in eV"}, {"quantity": "the reaction energy, in eV", "methods_and_checks": ["Plane-wave PAW DFT on slabs in the DFT code, with no zero-point terms. A learned potential proposed the structures, r²SCAN+rVV10 converged them, and any other method is a single point on those. This sort of step missed our check against measurements. Against 4 measured apparent activation energies, of silanes with silica's OH and of water with Al–CH₃, with zero-point terms added, r²SCAN+rVV10 was off by 0.27 eV on average (31% of their mean size), and too low in 2. On the same structures the error was 0.26 eV (30%) in HSE06-D3(BJ), 0.28 eV (33%) in rev-vdW-DF2, 0.48 eV (56%) in RPBE. Of 5 differences over 0.3 eV between those cases, r²SCAN+rVV10 had the right sign in 3, and was off by 0.45 eV (55%) on average. One reference was measured in supercritical CO₂, and one is our slope through two measured rates. No barrier of a metal precursor, or on a nitride, was checked. As a rough test of energies, one molecule's ligand exchanges in r²SCAN+rVV10 released this share of a whole cycle's measured heat, which includes the film's condensation: 72% for Al₂O₃. RPBE has no dispersion term, so can put a state that dispersion binds, as it does a large adsorbed molecule, far too high. The methods' agreement is therefore also counted without it."], "members": [{"member": "Cl", "r²SCAN+rVV10": -1.96, "HSE06-D3(BJ)": -2.29, "rev-vdW-DF2": -1.62, "RPBE": -0.29, "ωB97M-V": -2.16}, {"member": "NEtMe", "r²SCAN+rVV10": -3.14, "HSE06-D3(BJ)": -3.52, "rev-vdW-DF2": -2.66, "RPBE": -0.62, "ωB97M-V": -3.34}, {"member": "NMe₂", "r²SCAN+rVV10": -3.19, "HSE06-D3(BJ)": -3.5, "rev-vdW-DF2": -2.72, "RPBE": -0.85, "ωB97M-V": -3.37}], "agreement": {"margin": 0.03, "all methods but RPBE": {"on_each_member's_sign": {"agree": 3, "disagree": 0}, "on_each_pair's_order": {"agree": 2, "disagree": 0, "too_close_to_tell": 1}}, "all methods": {"on_each_member's_sign": {"agree": 3, "disagree": 0}, "on_each_pair's_order": {"agree": 2, "disagree": 0, "too_close_to_tell": 1}}, "HSE06-D3(BJ) against r²SCAN+rVV10": {"on_each_member's_sign": {"agree": 3, "disagree": 0}, "on_each_pair's_order": {"agree": 2, "disagree": 0, "too_close_to_tell": 1}, "mean_difference": -0.34, "mean_absolute_difference_as_percent_of_the_mean_size": 12.3, "mean_absolute_difference_in_changes_between_members_as_percent_of_their_mean_size": 5.7}, "rev-vdW-DF2 against r²SCAN+rVV10": {"on_each_member's_sign": {"agree": 3, "disagree": 0}, "on_each_pair's_order": {"agree": 3, "disagree": 0}, "mean_difference": 0.43, "mean_absolute_difference_as_percent_of_the_mean_size": 15.6, "mean_absolute_difference_in_changes_between_members_as_percent_of_their_mean_size": 11.4}, "ωB97M-V against r²SCAN+rVV10": {"on_each_member's_sign": {"agree": 3, "disagree": 0}, "on_each_pair's_order": {"agree": 2, "disagree": 0, "too_close_to_tell": 1}, "mean_difference": -0.193, "mean_absolute_difference_as_percent_of_the_mean_size": 7.0, "mean_absolute_difference_in_changes_between_members_as_percent_of_their_mean_size": 1.6}, "RPBE against r²SCAN+rVV10": {"on_each_member's_sign": {"agree": 3, "disagree": 0}, "on_each_pair's_order": {"agree": 3, "disagree": 0}, "mean_difference": 2.18, "mean_absolute_difference_as_percent_of_the_mean_size": 78.8, "mean_absolute_difference_in_changes_between_members_as_percent_of_their_mean_size": 69.1}}}]}